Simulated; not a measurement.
{"formula": "CsF", "space_group": "Fm-3m", "property": "the electronic and static permittivities, Born charges and optical vibrations at Γ", "method": {"name": "the dielectric response, starting from the crystal as relaxed in HSE06", "program": "our DFT code", "run_in": "HSE06", "as_run": ["Our DFT code calculated the response to a field and the vibrations at Γ by perturbation theory in HSE06, for the relaxed crystal."], "by_quantity": ["birefringence: HSE06, of the electrons alone, at long wavelengths; in size", "refractive index: HSE06, of the electrons alone, at long wavelengths"], "in_general": "Perturbation theory gives the electronic permittivity and, except in most magnets, the Born charges. Where it can't take the ground state's functional, another stands in. Harmonic vibrations give the ions' part. Against measurements, r²SCAN's electronic permittivity was typically 5% off (HSE06's 2%), at worst 31% high or 66% low, and the top frequency 3%. Across 120 crystals, r²SCAN's static permittivity was typically 4% off below 20, and 21% above. Our DFT code gives the electrons' response and force constants. A repeat uses VASP. Our own scripts take slopes where runs give only forces or Berry phases, impose symmetry and sum rules, find the modes, and apply Gonze and Lee's formulas."}, "notes": ["Our DFT code calculated the response to a field and the vibrations at Γ by perturbation theory in HSE06, for the relaxed crystal."], "structure": {"cell": {"a": 6.073}, "sites": [["Cs", "4a", 0, 0, 0], ["F", "4b", 0.5, 0.5, 0.5]], "relaxed_in": "HSE06", "starting_structure": "a measured one from the Crystallography Open Database"}, "values": {"electronic_permittivity": 2.18, "static_permittivity": 10.2, "refractive_index": 1.478, "birefringence": 0, "lowest_optical_vibration_at_Γ_in_cm⁻¹": 106, "highest_vibration_at_Γ_without_the_longitudinal_shift_in_cm⁻¹": 106, "highest_vibration_at_Γ_with_the_longitudinal_shift_in_cm⁻¹": 228}, "notes_on_the_results": {"notes": ["Electronic permittivity ε∞, with the ions held: 2.18. Well below the gap and above the vibrations, the mean gives a refractive index of 1.478.", "Born charges in e, as means over directions: Cs +1.30, F −1.30.", "Static permittivity, with the ions free and the cell held: 10.2. The ions' part comes from the vibration at 106 cm⁻¹, whose kinetic energy is 87% F and 13% Cs.", "Optical vibrations at Γ, without the longitudinal shift, in cm⁻¹: 106* (×3). Those marked * are infrared-active. With the field that a long polar wave brings, the highest frequency in any direction is 228 cm⁻¹."]}, "run_times": {"this_calculation": ["Our DFT code, HSE06 DFPT Γ-point phonons with their ground state (2 atoms, 6×6×6 k-mesh): 74 s on 16 vCPUs (Intel Xeon).", "Our DFT code, HSE06 single point (2 atoms, 4×4×4 k-mesh): 8 s on 16 vCPUs (Intel Xeon).", "Our DFT code, HSE06 DFPT permittivity and Born charges with their ground state (2 atoms, 4×4×4 k-mesh, 4×4×4 k-mesh for the field's response in a reduced basis, 3×3×3 k-mesh for the exact exchange in that response): 15 s on 16 vCPUs (Intel Xeon).", "Together these used 26 vCPU-minutes."]}}